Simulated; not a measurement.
{"property": "core-level binding energies and their shifts (XPS)", "surface": "bare Ir(111)", "species": "SiH2(NEt2)2 (bis(diethylamino)silane), after a reaction on the surface. It is split into C8H20N2Si (bonded to the surface's Ir) and 2 × H (bonded to the surface's Ir). Within the adsorbate 2 Si–H bonds opened.", "structure_from": "r²SCAN+rVV10 in our DFT code relaxed it, after a search with a learned potential. That search was for the whole adsorbate and met this product on the way, so other products may lie lower, and the barrier to it wasn't calculated. In that functional it lies at -4.59 eV from the clean slab and the free adsorbate.", "series": ["Core levels of the products of the adsorption of the disubstituted silanes, SiH2X2, on bare Ir(111), changing the group X", "Core levels of the products of the adsorption of SiH2(NEt2)2 on the close-packed faces of bare metals, changing the metal"], "slab": "The slab was cut from the bulk crystal, with 4 atomic layers. The lowest 2 are held at the bulk's places. Its pattern was then repeated in a wider cell. Here its cell has 100 Ir, Si, 22 H, 8 C and 2 N in all, on 1.59 nm², which makes 0.63 of the added species per nm².", "definition": "A binding energy is the energy that takes one electron out of that atom's core shell, with the other electrons relaxed and the nuclei held, as in the main line of an X-ray photoelectron spectrum (XPS). It counts from the Fermi level. For a shift from a gas, the clean face's work function is added. A shift is this line less the other, so that a positive one is a higher binding energy. Its initial-state part is the change in the depth of the shell's Kohn–Sham level without a hole, and its final-state part is the rest, which is negative where the hole is better screened. Satellites, multiplets and vibrations are left out.", "method": "Plane-wave PAW DFT in VASP 6.6.1, in r²SCAN, RPBE and PBEsol, all on that one structure, with a cutoff of 450 eV, real-space projectors, Gaussian smearing of 0.15 eV, a shifted 3×3 mesh, and the Coulomb kernel cut off across the vacuum. The PAW files are Ir, Si_GW, H, C and N_GW. Each energy is the difference of two self-consistent total energies, with and without the hole (ΔSCF). The hole is spherical and has no spin, and the rest of the core is frozen. The runs have no spin. The electron goes to the Fermi level. Our own classical correction, for a charge and its mirror image with the calculated dipole, takes out the repulsion of the hole's periodic images. Charges are Bader's, from critic2, and count the hole's own. They're only a rough guide to a shift, since a hole makes its atom's basin swell, and the border between two atoms of one element moves easily. So a species' gain of Bader electrons overstates what the hole draws from the slab, most of all where its atom is bonded to the surface. A bond here is a distance within about 0.4 Å of the sum of two covalent radii. For H that is 0.3 Å, so a line's fragment may be named without an H that bridges to the surface.", "scale": "The calculation gives only differences, so each functional is made to match one measured line of each element, which no shift depends on: Si 2p3/2 at 107.1 eV in SiH4 gas (our estimate from the 107.3 eV that Ozaki et al., 2016 give for Si 2p, which we take for the doublet's centre); N 1s at 405.52 eV in NH3 gas (as given by Jana and Herbert, 2023); C 1s at 290.84 eV in CH4 gas (as given by Wang and Chong, 2025); Ir 4f7/2 at 60.8 eV from the Fermi level in iridium (as given by the X-Ray Data Booklet).", "known_errors": "Our lab check was on faces of metals, clean and with atoms or small molecules. r²SCAN missed 19 measured shifts of the substrate's own top atoms by 0.07 eV on average, or 20% of their mean size (RPBE by 0.06 eV and PBEsol by 0.06 eV), and by 0.1 at most, and had the right sign in 15 of the 15 of 0.2 eV or more. It missed 34 binding energies by 0.20 eV on average, or 0.05% (RPBE by 0.26 eV and PBEsol by 0.27 eV), and by 0.7 at most. In a change of those from one species or surface to another it missed by 0.29 eV, or 23% of the changes' mean size. That met our own marks. It had no case like this one, with such a species on this sort of substrate, so these values' errors may be larger. On the molecules by which we chose the PAW files, r²SCAN's shifts differed on average from those of all-electron PySCF, whose whole core relaxes, by 0.18 eV for Si (7%; 6 molecules; 0.11 eV in the final-state part alone), 0.04 eV for N (1%; 8 molecules; 0.02 eV in the final-state part alone) and 0.05 eV for C (1%; 10 molecules; 0.03 eV in the final-state part alone). No all-electron calculation has tested the frozen core of Ir. In tests on Al, Cu or Ru, a line moved by 0.02 eV on average and 0.07 at most with the holes twice as far apart, at the same coverage (6 holes, in PBEsol); by 0.01 eV on average and 0.02 at most with a finer k-mesh (6 holes, in PBEsol); by 0.04 eV on average and 0.14 at most with a cutoff of 600 eV and exact projectors (6 holes, in r²SCAN). At the top of a tall species the holes' distance moved one by 0.11 eV. No thicker slab of a metal was tested. No shift of a surface species from a free molecule was checked against measurements, and such a one also has the error of the face's vacuum level. The lines are for this coverage, and include the field of the species in the other cells. In three PBEsol tests outside metals, a quarter of the coverage moved a line by 0.14 to 0.37 eV, or 14 to 27% of the species' change to the vacuum level. A line also depends on its structure: bonds 0.02 Å shorter moved one molecule's Hf 4f by 0.22 eV.", "substrate": {"about": "Its own lines are of a hole in a supercell of 64 atoms of the bulk crystal, at the slab's calculated lattice. The scales' crystals have lattices of their own, so even a pure metal's line can differ a little from the one that sets its scale.", "binding_energy_eV": {"Ir 4f7/2": {"r²SCAN": 60.81, "RPBE": 60.81, "PBEsol": 60.81}}, "clean_face's_work_function_eV": {"r²SCAN": 5.56, "RPBE": 5.35, "PBEsol": 5.64}, "work_function_with_the_species_in_r²SCAN_eV": 4.16}, "lines": [{"line": "Si 2p3/2", "atom": "Si1", "which_is": "Si in C8H20N2Si, bonded to 2 N, and to 2 Ir of the surface", "atoms_like_it_with_itself": 1, "bond_lengths_ang": {"N": [1.72, 1.82], "surface Ir": [2.31, 2.33]}, "height_over_the_clean_face's_outermost_heavy_atom_ang": 2.0, "binding_energy_eV": {"r²SCAN": 100.29, "RPBE": 100.3, "PBEsol": 100.31}, "shifts": [{"from": "free SiH2(NEt2)2's Si bonded to 2 H and 2 N", "eV": {"r²SCAN": -0.27, "RPBE": -0.37, "PBEsol": -0.1}, "initial-state_part_in_r²SCAN_eV": 2.56, "final-state_part_in_r²SCAN_eV": -2.83}], "in_r²SCAN": {"bader_charge_without_and_with_the_hole_e": [2.45, 1.52], "species'_gain_of_bader_electrons_with_the_hole": 1.65, "correction_for_the_hole's_images_already_included_eV": 0.0}}, {"line": "N 1s", "atom": "N2", "which_is": "N in C8H20N2Si, bonded to 2 C and Si, and to Ir of the surface", "atoms_like_it_with_itself": 1, "bond_lengths_ang": {"C": [1.49, 1.5], "Si": [1.82], "surface Ir": [2.27]}, "height_over_the_clean_face's_outermost_heavy_atom_ang": 2.4, "binding_energy_eV": {"r²SCAN": 398.77, "RPBE": 398.83, "PBEsol": 398.95}, "shifts": [{"from": "free SiH2(NEt2)2's N bonded to 2 C and Si", "eV": {"r²SCAN": 0.8, "RPBE": 0.7, "PBEsol": 0.89}, "initial-state_part_in_r²SCAN_eV": 3.5, "final-state_part_in_r²SCAN_eV": -2.7}], "in_r²SCAN": {"bader_charge_without_and_with_the_hole_e": [-1.37, -1.28], "species'_gain_of_bader_electrons_with_the_hole": 0.68, "correction_for_the_hole's_images_already_included_eV": -0.02}}, {"line": "C 1s", "atom": "C3", "which_is": "C in C8H20N2Si, bonded to 2 H, N and C", "atoms_like_it_with_itself": 4, "bond_lengths_ang": {"H": [1.09, 1.1], "N": [1.47], "C": [1.52]}, "height_over_the_clean_face's_outermost_heavy_atom_ang": 4.6, "doubt": "The hole draws much of an electron from the slab, although it lies over 4 Å above the surface. That state may be weak in a spectrum, whose main line would then lie higher.", "binding_energy_eV": {"r²SCAN": 285.82, "RPBE": 285.85, "PBEsol": 285.79}, "shifts": [{"from": "free SiH2(NEt2)2's C bonded to 2 H, N and C", "eV": {"r²SCAN": 0.22, "RPBE": 0.12, "PBEsol": 0.25}, "initial-state_part_in_r²SCAN_eV": 1.8, "final-state_part_in_r²SCAN_eV": -1.58}], "in_r²SCAN": {"bader_charge_without_and_with_the_hole_e": [0.41, -0.73], "species'_gain_of_bader_electrons_with_the_hole": 0.51, "range_of_the_like_atoms'_initial-state_shifts_from_this_one_eV": [-0.12, 0.15], "correction_for_the_hole's_images_already_included_eV": -0.14}}, {"line": "N 1s", "atom": "N4", "which_is": "N in C8H20N2Si, bonded to 2 C and Si", "atoms_like_it_with_itself": 1, "bond_lengths_ang": {"C": [1.46, 1.47], "Si": [1.72]}, "height_over_the_clean_face's_outermost_heavy_atom_ang": 3.4, "binding_energy_eV": {"r²SCAN": 398.02, "RPBE": 398.06, "PBEsol": 398.15}, "shifts": [{"from": "free SiH2(NEt2)2's N bonded to 2 C and Si", "eV": {"r²SCAN": 0.04, "RPBE": -0.07, "PBEsol": 0.09}, "initial-state_part_in_r²SCAN_eV": 2.18, "final-state_part_in_r²SCAN_eV": -2.14}], "in_r²SCAN": {"bader_charge_without_and_with_the_hole_e": [-1.54, -1.34], "species'_gain_of_bader_electrons_with_the_hole": 0.67, "correction_for_the_hole's_images_already_included_eV": -0.05}}, {"line": "C 1s", "atom": "C5", "which_is": "C in C8H20N2Si, bonded to 3 H and C", "atoms_like_it_with_itself": 4, "bond_lengths_ang": {"H": [1.09, 1.09, 1.09], "C": [1.52]}, "height_over_the_clean_face's_outermost_heavy_atom_ang": 4.4, "doubt": "The hole draws much of an electron from the slab, although it lies over 4 Å above the surface. That state may be weak in a spectrum, whose main line would then lie higher.", "binding_energy_eV": {"r²SCAN": 284.8, "RPBE": 284.87, "PBEsol": 284.75}, "shifts": [{"from": "free SiH2(NEt2)2's C bonded to 3 H and C", "eV": {"r²SCAN": 0.16, "RPBE": 0.07, "PBEsol": 0.16}, "initial-state_part_in_r²SCAN_eV": 1.57, "final-state_part_in_r²SCAN_eV": -1.41}], "in_r²SCAN": {"bader_charge_without_and_with_the_hole_e": [0.05, -1.07], "species'_gain_of_bader_electrons_with_the_hole": 0.43, "range_of_the_like_atoms'_initial-state_shifts_from_this_one_eV": [-0.14, 0.27], "correction_for_the_hole's_images_already_included_eV": -0.14}}, {"line": "Ir 4f7/2", "atom": "Ir6", "which_is": "surface Ir bonded to H and 9 Ir, and to Si of the species", "atoms_like_it_with_itself": 2, "bond_lengths_ang": {"H": [1.82], "Ir": "2.72 to 2.81", "species Si": [2.31]}, "height_over_the_clean_face's_outermost_heavy_atom_ang": 0.1, "binding_energy_eV": {"r²SCAN": 60.51, "RPBE": 60.51, "PBEsol": 60.49}, "shifts": [{"from": "the substrate's own line", "eV": {"r²SCAN": -0.3, "RPBE": -0.3, "PBEsol": -0.32}, "initial-state_part_in_r²SCAN_eV": -0.51, "final-state_part_in_r²SCAN_eV": 0.21}], "in_r²SCAN": {"bader_charge_without_and_with_the_hole_e": [-0.49, -0.58], "range_of_the_like_atoms'_initial-state_shifts_from_this_one_eV": [0.0, 0.18], "correction_for_the_hole's_images_already_included_eV": 0.0}}, {"line": "Ir 4f7/2", "atom": "Ir7", "which_is": "surface Ir bonded to H and 9 Ir", "atoms_like_it_with_itself": 2, "bond_lengths_ang": {"H": [1.93], "Ir": "2.66 to 2.78"}, "height_over_the_clean_face's_outermost_heavy_atom_ang": 0.0, "binding_energy_eV": {"r²SCAN": 60.32, "RPBE": 60.33, "PBEsol": 60.33}, "shifts": [{"from": "the substrate's own line", "eV": {"r²SCAN": -0.49, "RPBE": -0.48, "PBEsol": -0.48}, "initial-state_part_in_r²SCAN_eV": -0.5, "final-state_part_in_r²SCAN_eV": 0.01}], "in_r²SCAN": {"bader_charge_without_and_with_the_hole_e": [-0.04, -0.19], "correction_for_the_hole's_images_already_included_eV": 0.0}}, {"line": "Ir 4f7/2", "atom": "Ir8", "which_is": "surface Ir bonded to 9 Ir, and to N of the species", "atoms_like_it_with_itself": 1, "bond_lengths_ang": {"Ir": "2.69 to 2.81", "species N": [2.27]}, "height_over_the_clean_face's_outermost_heavy_atom_ang": 0.1, "binding_energy_eV": {"r²SCAN": 60.65, "RPBE": 60.64, "PBEsol": 60.64}, "shifts": [{"from": "the substrate's own line", "eV": {"r²SCAN": -0.16, "RPBE": -0.17, "PBEsol": -0.17}, "initial-state_part_in_r²SCAN_eV": -0.25, "final-state_part_in_r²SCAN_eV": 0.09}], "in_r²SCAN": {"bader_charge_without_and_with_the_hole_e": [0.08, -0.07], "correction_for_the_hole's_images_already_included_eV": 0.0}}], "agreement_of_the_functionals": {"shifts_whose_sign_they_agree_on": 6, "shifts_whose_sign_they_disagree_on": 0, "other_shifts_within_0.1_eV_of_zero_in_one_or_more": 2, "their_mean_span": "0.11 eV, or 36% of the shifts' mean size"}, "clean_face's_top_atoms'_binding_energies_in_r²SCAN_eV": ["Ir bonded to 9 Ir, 0.0 Å deep: 60.34", "Ir bonded to 12 Ir, 2.2 Å deep: 60.96"], "structure": {"about": "In Å, with z along the outward normal. The atoms with lines are numbered, and the rest of the species and the slab's nearest atoms follow.", "cell_ang": [[13.555, 0.0, 0.0], [-6.777, 11.739, 0.0], [0.0, 0.0, 22.0]], "atoms": ["Si1 0.00 0.00 0.00", "N2 0.05 1.77 0.41", "C3 -0.82 -0.70 2.62", "N4 -0.04 -0.98 1.41", "C5 -2.32 -0.89 2.43", "Ir6 -1.32 -0.37 -1.86", "Ir7 -2.66 -2.77 -1.94", "Ir8 0.07 2.03 -1.84", "C 0.26 -2.41 1.27", "C 1.64 -2.79 1.77", "H -2.72 -0.19 1.69", "H -2.54 -1.90 2.07", "H -2.85 -0.74 3.37", "H -0.61 0.32 2.96", "H -0.45 -1.35 3.41", "H -0.52 -2.99 1.77", "H 0.18 -2.71 0.20", "H 1.75 -2.53 2.82", "H 2.41 -2.27 1.20", "H 1.80 -3.86 1.65", "C 1.49 1.96 2.50", "C 1.30 2.28 1.03", "C -1.17 2.32 1.07", "C -1.18 3.82 1.27", "H 1.54 0.88 2.66", "H 0.69 2.37 3.12", "H 2.43 2.40 2.83", "H 1.34 3.36 0.85", "H 2.14 1.86 0.46", "H -2.03 2.02 0.45", "H -1.30 1.84 2.04", "H -0.46 4.16 2.02", "H -0.95 4.36 0.33", "H -2.18 4.13 1.58", "H -2.65 -1.15 -0.89", "Ir 0.08 -2.77 -1.96", "H 2.18 -0.48 -0.32", "Ir 1.49 -0.39 -1.75", "Ir -1.29 4.35 -1.97", "Ir -2.68 2.00 -1.97", "Ir 2.82 2.00 -1.97", "Ir -4.00 -5.07 -1.96", "Ir -2.65 -4.28 -4.14", "Ir -1.29 -5.08 -1.96", "Ir 1.43 4.35 -1.97", "Ir -4.00 -1.93 -4.13", "Ir -5.37 -2.73 -1.96", "Ir -1.29 -1.94 -4.13", "Ir 1.40 2.74 -4.11", "Ir -4.04 -0.36 -1.94", "Ir -1.28 2.74 -4.11", "Ir -2.64 0.41 -4.14", "Ir 0.06 0.40 -4.10", "Ir 2.80 -2.75 -1.97", "Ir -6.71 -5.06 -1.96", "Ir 1.43 -5.08 -1.96"]}, "run_times": ["the ground state of a slab in VASP, in PBEsol and then RPBE and then r²SCAN (133 atoms): 8,908 s on 16 vCPUs (AMD EPYC).", "a core hole of a slab in VASP, in PBEsol and then RPBE and then r²SCAN, 8 runs (133 atoms): 5,310 to 12,110 s each on 16 vCPUs (AMD EPYC, Intel Xeon)."]}